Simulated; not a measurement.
{"formula": "Rb4P2S6·6H2O", "space_group": "P2_1/c", "property": "orbital make-up of the electronic states", "method": {"name": "r²SCAN, with Löwdin's projections of the states", "program": "our DFT code", "known_error": "In our tests on 61 crystals, our DFT code and VASP agreed within 0.05 eV on a centre and 1 point on a share nine times in ten, but another choice of orbitals often changes a share by 10 to 60% of itself, and typically moves a centre by 0.1 eV, or by 0.3 for an early metal's d and 0.7 for a metal's p."}, "notes": ["Our DFT code projects the states on free atoms' orbitals, made orthogonal by Löwdin's method, and our own script averages over energy, so counts and shares are approximate.", "A shell's centre is the mean energy of the middle 80% of its filled states, over all its element's atoms, and its marks are the means around their 10% and 90% points. Its count includes its share of the bonds, so a formally empty shell has one too.", "What a shell has below the lowest energy that is counted, as in the 2s bands of N, O and F, is left out, so its count can be short.", "Energies are from the valence-band top, and states are counted down to −12 eV, or −17 for Rb 4p. A shell may have gaps between its marks, so its centre is a mean and needn't be a level. Weight in a distant band can pull a mark far out, and the centre too.", "The shares of the highest filled and the lowest empty state are means over any states that are degenerate with them. Those within 0.3 eV can differ, since a flatter band nearby can outweigh that state.", "These states are calculated without spin–orbit coupling, which would split Rb 4p.", "The remaining notes are on the crystal's structure and ground state.", "The gap in r²SCAN is typically 20 to 30% too narrow, by our tests."], "caution": "Some of these results are doubtful; see the notes after them.", "structure": {"cell": {"a": 9.101, "b": 12.833, "c": 9.164, "beta": 114.94}, "sites": [["Rb", "4e", 0.1077, 0.1881, 0.1766], ["Rb", "4e", 0.3516, 0.6343, 0.8984], ["H", "4e", 0.2214, 0.5507, 0.4722], ["H", "4e", 0.3734, 0.6238, 0.5455], ["H", "4e", 0.3956, 0.0304, 0.1647], ["H", "4e", 0.3796, 0.1553, 0.8321], ["H", "4e", 0.4121, 0.158, 0.0141], ["H", "4e", 0.4565, 0.605, 0.2532], ["P", "4e", 0.1127, 0.5007, 0.1179], ["O", "4e", 0.2951, 0.5848, 0.5718], ["O", "4e", 0.4253, 0.1023, 0.2036], ["O", "4e", 0.4432, 0.1904, 0.9345], ["S", "4e", 0.0466, 0.0585, 0.7867], ["S", "4e", 0.1819, 0.652, 0.1584], ["S", "4e", 0.2728, 0.0914, 0.5773]], "relaxed_in": "r²SCAN", "starting_structure": "a calculated one from the Materials Project"}, "values": {"filled_shells": {"Rb 4p": {"electrons_per_atom": 6.0, "centre_eV": -9.9, "lower_mark_eV": -10.0, "upper_mark_eV": -9.8}, "H 1s": {"electrons_per_atom": 0.4, "centre_eV": -7.76, "lower_mark_eV": -8.7, "upper_mark_eV": -4.4}, "P 3p": {"electrons_per_atom": 2.3, "centre_eV": -4.69, "lower_mark_eV": -9.9, "upper_mark_eV": -2.3}, "O 2p": {"electrons_per_atom": 5.0, "centre_eV": -4.81, "lower_mark_eV": -8.4, "upper_mark_eV": -2.5}, "S 3p": {"electrons_per_atom": 4.7, "centre_eV": -1.45, "lower_mark_eV": -4.6, "upper_mark_eV": -0.2}}, "shares_within_0.3_eV_of_the_valence_band_top_percent": {"S 3p": 96, "O 2p": 1, "P 3p": 1, "the rest": 2}, "shares_within_0.3_eV_of_the_conduction_band_bottom_percent": {"S 3p": 40, "P 3p": 6, "H 1s": 1, "the rest": 53}, "shares_of_the_highest_filled_state_percent": {"S 3p": 97, "the rest": 2}, "shares_of_the_lowest_empty_state_percent": {"S 3p": 31, "P 3p": 9, "H 1s": 2, "the rest": 58}}, "ground_state": {"method": "r²SCAN", "program": "our DFT code", "energy_above_hull_meV_per_atom": 6, "magnetic_order": "none"}, "notes_on_the_results": {"notes": ["The highest energy at which Rb 4p holds most of the states is −9.81 eV, and the next band begins 0.90 eV above that.", "The rest of the states lies in shells that aren't named, such as most elements' outer s, or in no orbital, as between the atoms. At the conduction-band bottom it is so large that the named shells are a poor description. Most metals' empty p shells aren't projected on, so their neighbours' counts and shares take in part of that weight."]}, "run_times": {"this_property": ["Our DFT code, r²SCAN single point with density of states (60 atoms, 3×3×3 k-mesh, 245-point k-mesh for the density of states): 2.4 min on 16 vCPUs (AMD EPYC)."]}}